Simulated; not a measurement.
{"material": "amorphous Mg₀.₆Lu₀.₄O₁.₂ on 4H-SiC", "family": "amorphous insulators on GaN and silicon carbide", "design": {"channel": "4H-SiC", "host": "Mg", "guest": "Lu", "share": 0.4, "nitrogen": 0}, "what": "one cell of amorphous Mg₀.₆Lu₀.₄O₁.₂", "formula": "Lu20Mg30O60", "method": "Quenched from the melt with the learned potential PET-MAD, which also gave the vibrations, and relaxed with its cell in r²SCAN (our DFT code). The gap with vibrations is from one snapshot, so its difference from the gap at rest is noisy. A gap is at Γ. It passes over one filled level for every 20 anions, and up to as many empty ones that are spread over fewer than ten atoms. The optical permittivity is from r²SCAN in VASP.", "check_against_measurements": {"summary": "Barriers for holes were compared with 18 photoemission values from three groups, mostly of simple oxides on GaN. A change of insulator within one group's values was 0.63 eV off, against 1.03 eV for predicting no change, but among the metal oxides alone it was hardly better than predicting no change. Barriers for electrons failed the same check (1.6 eV off, no better than no change), and oxynitrides, the interface's own dipole and the other properties are unchecked.", "properties": {"barrier for holes": {"bar": "missed, with an error in a change of 0.63 eV, where 0.5 was allowed and predicting no change gives 1.03", "least_change_taken_as_resolved": "0.65 eV"}}, "failed": {"barrier for electrons": "an error in a change of 1.63 eV, against a bar of 0.50 and 1.60 for predicting no change"}}, "known_limit": "Against 12 measured cases on GaN and SiC, ten of this method's conduction edges were within about 0.8 eV, as often high as low. MgO's was about 3 eV too low, and that of an oxide of Al and Ti 1.5 eV too high. So a change in the barrier for electrons between insulators was no better than predicting none.", "caveats": ["By our own rule, a cell is partly crystallised if its cations' strongest Bragg peak is over half a perfect crystal's. Glassy ones have 0.15 to 0.4 of it, and some lie between.", "The hybrid's gaps of these glasses can miss those of real films by about 2 eV either way. Silica's is 9.9 eV against a measured 8.9 (Afanas'ev and Stesmans, 2000), and MgO's barriers on GaN are 2.3 eV for holes and 0.1 for electrons, against a measured 1.2 and 2.8 (Supardan and colleagues, 2019)."], "quench_ps": 14.7, "partly_crystallised": false, "density_g_cm3": 5.974, "optical_permittivity_zz": 3.207, "gap_ev": {"r2scan": 3.281, "hse06": 4.378, "dielectric_dependent_pbe0": 5.677, "dielectric_dependent_pbe0_with_vibrations": 5.415}, "cations": {"Lu": {"anions_around": 5.85, "median_bond_angstrom": 2.206}, "Mg": {"anions_around": 4.467, "median_bond_angstrom": 2.022}}, "largest_force_left_ev_angstrom": 0.025, "structure_from_learned_potential": {"lattice_angstrom": [[11.287, 0.0, 0.0], [0.0, 11.287, 0.0], [0.0, 0.0, 11.287]], "sites_fractional": [["Lu", 0.8485, 0.9035, 0.7379], ["O", 0.6561, 0.8665, 0.7039], ["O", 0.4657, 0.4138, 0.866], ["Mg", 0.2182, 0.5928, 0.5991], ["O", 0.6872, 0.9344, 0.3957], ["Mg", 0.989, 0.4982, 0.1694], ["O", 0.7919, 0.0644, 0.6507], ["O", 0.1342, 0.9659, 0.4536], ["Mg", 0.3904, 0.0834, 0.9521], ["O", 0.7326, 0.3289, 0.2853], ["Mg", 0.9254, 0.9873, 0.0046], ["O", 0.5828, 0.1395, 0.7645], ["Mg", 0.1955, 0.5573, 0.8926], ["Mg", 0.9373, 0.6362, 0.6848], ["O", 0.9481, 0.3429, 0.085], ["Lu", 0.6432, 0.7045, 0.803], ["Mg", 0.806, 0.4139, 0.0057], ["Mg", 0.849, 0.7359, 0.1689], ["Mg", 0.4346, 0.5142, 0.7204], ["O", 0.4672, 0.3505, 0.5685], ["Mg", 0.3454, 0.8771, 0.2582], ["O", 0.8852, 0.8059, 0.5795], ["O", 0.2317, 0.77, 0.6545], ["Mg", 0.3601, 0.433, 0.4594], ["O", 0.2594, 0.7019, 0.9727], ["Lu", 0.8964, 0.2419, 0.2486], ["O", 0.4975, 0.9294, 0.9278], ["Lu", 0.5851, 0.7536, 0.1515], ["O", 0.5637, 0.6777, 0.9803], ["Mg", 0.7516, 0.1485, 0.801], ["O", 0.0594, 0.6367, 0.8235], ["O", 0.4521, 0.9661, 0.6174], ["Mg", 0.6147, 0.2586, 0.1526], ["Lu", 0.0505, 0.9803, 0.2872], ["Mg", 0.4523, 0.6606, 0.384], ["O", 0.0559, 0.6335, 0.5464], ["Lu", 0.8562, 0.1922, 0.5411], ["Lu", 0.4388, 0.1736, 0.6376], ["O", 0.542, 0.4877, 0.3706], ["O", 0.135, 0.2841, 0.8305], ["O", 0.1883, 0.4199, 0.516], ["Mg", 0.6773, 0.4938, 0.2513], ["Lu", 0.0938, 0.3775, 0.6744], ["O", 0.2584, 0.1497, 0.0699], ["O", 0.3612, 0.8136, 0.4209], ["Mg", 0.4132, 0.7737, 0.9248], ["Lu", 0.156, 0.8099, 0.8275], ["O", 0.5864, 0.7164, 0.4969], ["O", 0.0284, 0.2102, 0.61], ["O", 0.258, 0.9592, 0.8866], ["Lu", 0.5479, 0.0454, 0.317], ["Lu", 0.597, 0.301, 0.4255], ["O", 0.354, 0.0425, 0.3331], ["Lu", 0.6403, 0.0061, 0.0346], ["O", 0.3486, 0.183, 0.8132], ["O", 0.3879, 0.5861, 0.5432], ["Lu", 0.7694, 0.764, 0.4305], ["O", 0.5747, 0.1289, 0.4916], ["O", 0.1309, 0.1982, 0.3217], ["O", 0.9429, 0.0676, 0.1575], ["O", 0.2612, 0.1171, 0.5913], ["Mg", 0.6465, 0.986, 0.5616], ["Mg", 0.5376, 0.972, 0.7702], ["O", 0.2309, 0.4252, 0.0068], ["Mg", 0.947, 0.5119, 0.4764], ["O", 0.7875, 0.0139, 0.9028], ["Mg", 0.564, 0.2718, 0.8773], ["O", 0.7342, 0.3383, 0.5583], ["Mg", 0.5469, 0.5082, 0.9774], ["Lu", 0.4254, 0.7765, 0.6009], ["O", 0.4169, 0.6691, 0.2118], ["Mg", 0.1731, 0.999, 0.0328], ["Mg", 0.1267, 0.1378, 0.4877], ["O", 0.1886, 0.8997, 0.1767], ["O", 0.0478, 0.9272, 0.7226], ["Mg", 0.136, 0.3696, 0.3623], ["O", 0.6479, 0.426, 0.0845], ["Lu", 0.6286, 0.5386, 0.5338], ["Lu", 0.1012, 0.256, 0.0083], ["O", 0.9276, 0.461, 0.6648], ["Lu", 0.3115, 0.2014, 0.2436], ["O", 0.256, 0.485, 0.746], ["Lu", 0.1672, 0.0982, 0.7683], ["O", 0.9022, 0.1063, 0.3847], ["O", 0.055, 0.0874, 0.9375], ["O", 0.0186, 0.8288, 0.9946], ["O", 0.4956, 0.2321, 0.2752], ["Mg", 0.8013, 0.9822, 0.2631], ["O", 0.8785, 0.5872, 0.0665], ["O", 0.2908, 0.3988, 0.2894], ["Mg", 0.9367, 0.6825, 0.9356], ["O", 0.5019, 0.9185, 0.1772], ["O", 0.7955, 0.583, 0.4809], ["O", 0.6406, 0.535, 0.723], ["O", 0.124, 0.604, 0.179], ["Mg", 0.3047, 0.346, 0.8597], ["O", 0.747, 0.8642, 0.111], ["O", 0.9167, 0.84, 0.2987], ["Lu", 0.0719, 0.8247, 0.5551], ["O", 0.7133, 0.6652, 0.2566], ["O", 0.8314, 0.7177, 0.8079], ["Lu", 0.2898, 0.5331, 0.1573], ["O", 0.5371, 0.1725, 0.016], ["O", 0.9764, 0.4179, 0.3284], ["O", 0.6939, 0.1028, 0.1951], ["Mg", 0.7683, 0.411, 0.7143], ["O", 0.7483, 0.3172, 0.8608], ["Mg", 0.1411, 0.7539, 0.0984], ["Mg", 0.3133, 0.9768, 0.4891], ["O", 0.4513, 0.6947, 0.7713]]}, "structure_after_r2scan": {"lattice_angstrom": [[11.21, -0.191, 0.022], [-0.191, 11.201, -0.242], [0.022, -0.242, 11.494]], "sites_fractional": [["Lu", 0.8497, 0.9063, 0.7301], ["O", 0.6543, 0.8647, 0.7029], ["O", 0.4706, 0.4158, 0.8652], ["Mg", 0.2188, 0.5887, 0.6006], ["O", 0.6841, 0.9319, 0.3876], ["Mg", 0.9865, 0.4992, 0.1769], ["O", 0.7912, 0.0651, 0.6492], ["O", 0.134, 0.9604, 0.4548], ["Mg", 0.3852, 0.0839, 0.955], ["O", 0.7276, 0.336, 0.2844], ["Mg", 0.9174, 0.9844, 0.0042], ["O", 0.5867, 0.1455, 0.7632], ["Mg", 0.1975, 0.5564, 0.8964], ["Mg", 0.9438, 0.6305, 0.6934], ["O", 0.9445, 0.3425, 0.0869], ["Lu", 0.6445, 0.7092, 0.8047], ["Mg", 0.8068, 0.4184, 0.0085], ["Mg", 0.8499, 0.7409, 0.1623], ["Mg", 0.4385, 0.5106, 0.7203], ["O", 0.4688, 0.3541, 0.5707], ["Mg", 0.3429, 0.8749, 0.2612], ["O", 0.884, 0.8075, 0.5718], ["O", 0.2342, 0.7688, 0.6543], ["Mg", 0.3604, 0.4296, 0.4611], ["O", 0.2594, 0.7088, 0.9689], ["Lu", 0.8822, 0.2383, 0.2419], ["O", 0.4975, 0.9317, 0.9233], ["Lu", 0.5845, 0.7549, 0.15], ["O", 0.5645, 0.6806, 0.9782], ["Mg", 0.756, 0.1523, 0.8018], ["O", 0.0604, 0.6302, 0.8274], ["O", 0.4572, 0.9688, 0.6168], ["Mg", 0.6119, 0.2643, 0.1547], ["Lu", 0.0546, 0.9878, 0.2899], ["Mg", 0.4538, 0.6598, 0.3828], ["O", 0.0529, 0.6263, 0.5517], ["Lu", 0.8513, 0.1899, 0.5358], ["Lu", 0.4444, 0.1753, 0.6406], ["O", 0.5365, 0.487, 0.3738], ["O", 0.1328, 0.2831, 0.8306], ["O", 0.1883, 0.4128, 0.5221], ["Mg", 0.6773, 0.5002, 0.2601], ["Lu", 0.0904, 0.3761, 0.6787], ["O", 0.2508, 0.1519, 0.0735], ["O", 0.3628, 0.8104, 0.4208], ["Mg", 0.4165, 0.7725, 0.9237], ["Lu", 0.1596, 0.8075, 0.8257], ["O", 0.5898, 0.7222, 0.4956], ["O", 0.0235, 0.2093, 0.6061], ["O", 0.2537, 0.9639, 0.8902], ["Lu", 0.5507, 0.0466, 0.3147], ["Lu", 0.5971, 0.3039, 0.4256], ["O", 0.3574, 0.0399, 0.3386], ["Lu", 0.639, 0.0087, 0.0331], ["O", 0.3529, 0.1831, 0.8182], ["O", 0.3874, 0.5869, 0.5413], ["Lu", 0.7735, 0.7665, 0.4202], ["O", 0.5795, 0.1302, 0.4902], ["O", 0.138, 0.1848, 0.3363], ["O", 0.9558, 0.0684, 0.1535], ["O", 0.2644, 0.1132, 0.6], ["Mg", 0.6412, 0.9818, 0.5566], ["Mg", 0.5414, 0.9766, 0.7707], ["O", 0.2341, 0.427, 0.0076], ["Mg", 0.9356, 0.5026, 0.479], ["O", 0.7828, 0.0164, 0.8998], ["Mg", 0.5629, 0.2719, 0.8824], ["O", 0.737, 0.3402, 0.5531], ["Mg", 0.5485, 0.5099, 0.9838], ["Lu", 0.4286, 0.7759, 0.6026], ["O", 0.4214, 0.6608, 0.2112], ["Mg", 0.1575, 0.9962, 0.034], ["Mg", 0.133, 0.1343, 0.4984], ["O", 0.1904, 0.904, 0.178], ["O", 0.0504, 0.921, 0.7229], ["Mg", 0.1318, 0.3588, 0.3704], ["O", 0.6469, 0.4304, 0.0883], ["Lu", 0.6279, 0.5469, 0.5321], ["Lu", 0.0976, 0.2552, 0.0083], ["O", 0.9226, 0.4578, 0.6637], ["Lu", 0.3094, 0.1939, 0.2469], ["O", 0.2584, 0.4841, 0.7489], ["Lu", 0.1699, 0.0951, 0.7738], ["O", 0.8938, 0.1087, 0.3761], ["O", 0.0481, 0.0862, 0.9322], ["O", 0.0235, 0.833, 0.9969], ["O", 0.4951, 0.2291, 0.276], ["Mg", 0.8025, 0.9817, 0.2591], ["O", 0.8841, 0.5887, 0.065], ["O", 0.285, 0.3931, 0.2922], ["Mg", 0.9372, 0.6851, 0.9352], ["O", 0.4999, 0.9187, 0.1732], ["O", 0.7894, 0.578, 0.4516], ["O", 0.6417, 0.5396, 0.7173], ["O", 0.1258, 0.607, 0.181], ["Mg", 0.3057, 0.3474, 0.8598], ["O", 0.7514, 0.8697, 0.1042], ["O", 0.9155, 0.8439, 0.2944], ["Lu", 0.074, 0.8201, 0.5555], ["O", 0.7122, 0.672, 0.2489], ["O", 0.8368, 0.7241, 0.8068], ["Lu", 0.2858, 0.5252, 0.1658], ["O", 0.5385, 0.1736, 0.0175], ["O", 0.977, 0.4099, 0.3286], ["O", 0.702, 0.1096, 0.193], ["Mg", 0.76, 0.4099, 0.7131], ["O", 0.7495, 0.3249, 0.8613], ["Mg", 0.144, 0.7539, 0.0971], ["Mg", 0.3156, 0.9732, 0.4899], ["O", 0.4528, 0.6954, 0.7684]]}, "run_times": ["r²SCAN and HSE06 on the channel's crystal in our DFT code (8 atoms): 8 s on 16 vCPUs (Intel Xeon).", "melt, quench and vibrations of the glass with PET-MAD, 6 runs (110 atoms): 1,781 to 2,614 s each on 4 vCPUs (AMD EPYC).", "r²SCAN relaxation of the glass in our DFT code, 6 runs (110 atoms): 195 to 637 s each on 16 vCPUs (Intel Xeon).", "levels of the glass in our DFT code, once with HSE06 and twice with dielectric-dependent PBE0, 6 runs (110 atoms): 426 to 888 s each on 16 vCPUs (AMD EPYC, Intel Xeon).", "melt and quench of the insulator on the channel with PET-MAD, 10 runs (290 atoms): 672 to 1,357 s each on 16 vCPUs (AMD EPYC, Intel Xeon).", "r²SCAN relaxation of the stack in our DFT code, 10 runs (386 atoms): 282 to 606 s each on 16 vCPUs (Intel Xeon)."]}